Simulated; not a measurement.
{"formula": "YTi", "space_group": "Pbcm", "property": "magnetic ordering temperature, exchange couplings and magnons", "method": {"name": "r²SCAN linear response, with a classical Monte Carlo", "program": "The DFT code and UppASD 6.0.2"}, "notes": ["The spins are turned slightly, with all the electrons free to relax, and the energy is mapped on E = −Σ J e·e over pairs of unit vectors, so a positive J favours parallel spins.", "The Curie–Weiss temperature is much rougher than an ordering temperature, and can have the wrong sign where couplings compete.", "A coupling's neighbours are the number of such pairs that an atom of its first site has, on average.", "The remaining notes are on the crystal's structure and ground state.", "r²SCAN can give a metal moments that are too large, or that the real one lacks, and can choose the wrong order."], "caution": "Some of these results are doubtful; see the notes after them.", "structure": {"cell": {"a": 8.022, "b": 5.122, "c": 5.003}, "sites": [["Y", "4d", 0.1775, 0.0127, 0.25], ["Ti", "4d", 0.4264, 0.5649, 0.25]], "relaxed_in": "r²SCAN", "starting_structure": "a calculated one from the Open Quantum Materials Database"}, "values": {"neel_temperature_K": 368, "mean_field_temperature_K": 549, "curie_weiss_temperature_K": -381, "model_keeps_the_order": true, "magnon_bandwidth_meV": 474, "fastest_magnon_speed_km_per_s": 180, "slowest_magnon_speed_km_per_s": 86, "mean_spins_with_what_they_induce_μB": {"Ti": 0.71}, "chief_couplings": [{"pair": "Ti–Ti", "distance_Å": 2.82, "neighbours": 2, "spins": "parallel", "J_meV": 5.7}, {"pair": "Ti–Ti", "distance_Å": 2.85, "neighbours": 2, "spins": "opposed", "J_meV": -16.5}, {"pair": "Ti–Ti", "distance_Å": 3.14, "neighbours": 2, "spins": "opposed", "J_meV": -34.1}, {"pair": "Ti–Ti", "distance_Å": 4.08, "neighbours": 2, "spins": "opposed", "J_meV": -4.5}, {"pair": "Ti–Ti", "distance_Å": 5.0, "neighbours": 2, "spins": "parallel", "J_meV": 7.1}, {"pair": "Ti–Ti", "distance_Å": 5.25, "neighbours": 2, "spins": "opposed", "J_meV": 2.3}, {"pair": "Ti–Ti", "distance_Å": 7.31, "neighbours": 2, "spins": "opposed", "J_meV": -2.3}, {"pair": "Ti–Ti", "distance_Å": 7.31, "neighbours": 2, "spins": "parallel", "J_meV": 0.6}]}, "ground_state": {"method": "r²SCAN", "program": "dft", "energy_above_hull_meV_per_atom": 94, "magnetic_order": "antiferromagnetic"}, "notes_on_the_results": {"notes": ["The state that began with all its spins parallel has lost its moments, and lies 41 meV per spin above this order in r²SCAN, which is far less than parallel spins do in the model. So its spins don't follow the model, and none of these values can be relied on.", "In this calculation it is a metal.", "All of one atom's couplings add up to: Ti +142 meV. In such a sum each counts as positive where it favours this order. The model fades them out between 12 and 24 Å, and each sum is of the faded ones, though the chief couplings are given whole. In the model, parallel spins lie 120 meV per spin above this order, with the structure held.", "In the model this order is stable against every small turn, so no spiral, canting or other order lies lower.", "Moments this small change their size as they turn, which the model leaves out, so the temperatures may be wrong by a factor of two or more.", "The magnons are from linear spin-wave theory without anisotropy. The higher magnons would be broadened by the electrons' spin flips. The model holds these small moments at a fixed size, so its magnons may be far off.", "The response is on a k-mesh of 432 points, with a smearing of 0.1 eV. The DFT code warned that this smearing is too wide for a gap on that mesh, so the couplings may be far from those at 0 K.", "A metal's distant couplings converge slowly. In our test on 142 metals of up to 16 atoms, by the force theorem, a k-mesh 1.5 times as fine, with the couplings faded out by 36 Å, changed the mean-field temperature by a median 1%. It changed those stiffnesses and magnon speeds that we would give as values by a median 3%, and one in ten by over 14%, and it reversed the order's stability against small turns in 9 of the metals."]}, "run_times": {"this_property": ["r²SCAN single point (8 atoms, 72 k-points, spin-polarised, light settings): 27 s on 4 vCPUs (Intel Xeon).", "r²SCAN single point with exchange couplings (8 atoms, 432 k-points, spin-polarised): 16 min on 16 vCPUs (Intel Xeon).", "UppASD, classical Heisenberg Monte Carlo temperature scan with the model's ground state and spin waves (4 spins and 2,224 couplings per cell, supercells of some thousands of spins): 8.5 min on 2 vCPUs (Intel Xeon).", "Together these used 4.7 vCPU-hours."]}}